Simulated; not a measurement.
{"formula": "MnCoPt3", "space_group": "Cmcm", "property": "plasma frequency and Fermi velocity", "method": {"name": "r²SCAN", "program": "The DFT code and BoltzTraP2 26.3.1", "known_error": "In our tests on 28 metals, its plasma frequencies missed the measured ones by 13% in the median and were mostly too high, most of all in the magnets Fe and FeSn, at 1.7 and 2.6 times the measured."}, "notes": ["BoltzTraP2 interpolated the bands from 1692 irreducible k-points. The sums over the Fermi surface are at 300 K, without spin–orbit coupling. The plasma frequency is Drude's, unscreened. All electrons are taken to have one mean free path λ, which isn't calculated. Correlations that make electrons heavier are left out.", "These are the figures of the magnetic order that is given, and can change much with that order.", "The remaining notes are on the crystal's structure and ground state.", "r²SCAN puts the magnetic metals Cr, Fe and Co too low in energy beside many of their compounds, so one that has been made can seem unstable, most of all where that element is among its competing phases.", "r²SCAN can give a metal moments that are too large, or that the real one lacks, and can choose the wrong order."], "structure": {"cell": {"a": 3.882, "b": 19.014, "c": 3.879}, "sites": [["Mn", "4c", 0, 0.1515, 0.25], ["Co", "4c", 0, 0.3482, 0.25], ["Pt", "4c", 0, 0.5549, 0.25], ["Pt", "4c", 0, 0.7502, 0.25], ["Pt", "4c", 0, 0.9444, 0.25]], "relaxed_in": "r²SCAN", "starting_structure": "a calculated one from the Alexandria database"}, "values": {"plasma_frequency_eV": 5.45, "rms_fermi_velocity_1e5_m_per_s": 5.72, "resistivity_times_mean_free_path_1e-16_ohm_m2": 10.4, "lowest_plasma_frequency_eV": 2.44, "highest_plasma_frequency_eV": 6.48, "resistivity_times_mean_free_path_along_best_axis_1e-16_ohm_m2": 7.51, "resistivity_times_mean_free_path_along_worst_axis_1e-16_ohm_m2": 37.7}, "ground_state": {"method": "r²SCAN", "program": "dft", "energy_above_hull_meV_per_atom": 32, "magnetic_order": "antiferromagnetic"}, "notes_on_the_results": {"notes": ["The plasma frequency is 6.48 eV along a, 6.43 along c and 2.44 along b, with a root mean square of 5.45. On their own k-mesh, these sums have 0.50 states per eV and atom at the Fermi level.", "The resistivity times λ is 7.51 × 10⁻¹⁶ Ω m² along a, 7.74 along c and 37.7 along b, with a harmonic mean of 10.4."]}, "run_times": {"this_property": ["r²SCAN single point with band energies, 11 runs (10 atoms, 640 k-points, spin-polarised): from 34 s (bands at 312 k-points) to 2.0 min (bands at 423 k-points) on 16 vCPUs, summing to 13 min.", "BoltzTraP2, band interpolation and Boltzmann transport, 4 runs (10 atoms): from 8 s (14 bands, 108 irreducible k-points) to 20 s (16 bands, 1,692 irreducible k-points) on 4 vCPUs (AMD EPYC), summing to 48 s.", "Together these used 3.6 vCPU-hours."]}}